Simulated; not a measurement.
{"title": "GeH₄(g) → GeH₃* + H*, at neighbouring atoms of two dimers in one row (bare Ge and bare Ge) on Ge(001)-2×1", "sort": "dissociative adsorption", "process": "epitaxy on Ge from the vapour, or its doping, pretreatment or contamination", "equation": "GeH₄(g) → GeH₃* + H*", "surface": "Ge(001)-2×1: rows of dimers, eight to a cell. It is clean. The site is neighbouring atoms of two dimers in one row (Ge and Ge), which are bare. In the equation, * marks a group on the surface.", "molecules": ["germane"], "series": [{"series": "dissociative adsorption, as the crystal changes (reaction: GeH₄(g) → GeH₃* + H*; face: (001)-2×1; cover of the other sites: none; site: neighbouring atoms of two dimers in one row)", "what_changes": "the crystal", "here": "Ge, at neighbouring atoms of two dimers in one row (bare Ge and bare Ge)"}, {"series": "dissociative adsorption, as the reaction changes (crystal: Ge; face: (001)-2×1; cover of the other sites: none; at neighbouring atoms of two dimers in one row (bare Ge and bare Ge))", "what_changes": "the reaction", "here": "GeH₄(g) → GeH₃* + H*"}, {"series": "dissociative adsorption, as the site changes (reaction: GeH₄(g) → GeH₃* + H*; crystal: Ge; face: (001)-2×1; cover of the other sites: none)", "what_changes": "the site", "here": "at neighbouring atoms of two dimers in one row (bare Ge and bare Ge)"}, {"series": "dissociative adsorption, as the site's atoms change (reaction: GeH₄(g) → GeH₃* + H*; crystal: Ge; face: (001)-2×1; cover of the other sites: none; site: neighbouring atoms of two dimers in one row)", "what_changes": "the site's atoms", "here": "at neighbouring atoms of two dimers in one row (bare Ge and bare Ge)"}], "method": {"slab": "The slab has 7 atomic layers, and was built at the bulk's r²SCAN+rVV10 lattice constants. Its lowest two layers are held, as is the underside's ending of H. The top's reconstruction and cover were chosen, and weren't tested against others. For this record DFT relaxed all but the 64 held atoms of the slab's 144 (Ge₁₁₂H₃₂), in a periodic cell of 16.00 by 16.00 Å at 90° (2.56 nm²) that is 25 Å high.", "dft": "Plane-wave PAW DFT in our DFT code, with a cutoff of 510 eV (around which the plane waves fade out), the single k-point (0.25, 0.25), Gaussian smearing of 0.02 eV and a dipole correction. Each gas is one molecule in a box, at the same cutoff. Structures were converged on r²SCAN+rVV10's own forces, to 0.03 eV/Å unless a doubt says otherwise, by our optimiser, in which a learned potential only chooses the next point. Each energy is then a single point with a search for lower electronic states, magnetic ones included. The values in HSE06-D3(BJ), rev-vdW-DF2 and RPBE are such single points on r²SCAN+rVV10's structures, and not those methods' own minima or saddles. RPBE has no dispersion term, so can put a state that dispersion binds, as it does a large adsorbed molecule, far too high.", "search": "Paths were searched with the potential PET-MAD (PET-MAD-S 1.6, learned from r²SCAN without spin), with D3(BJ) added. From 2 choices of reacting atoms it relaxed 103 poses with the bonds half made, tried to climb from 12 of them to saddles, and drove the bonds from 10 other starts, and found 9 paths, repeats included. 3 of the lowest paths were then tried in DFT. The record gives one that runs downhill from the gas if there is one, and otherwise the lowest, preferring those without side reactions. Each saddle has a negative curvature in DFT, and was followed down on both sides. A lower path, or another reaction altogether, may exist. Any barrier between the gas and the path's start wasn't searched for in DFT.", "zero_point_terms": "They are harmonic, from the vibrations of 12 atoms at and around the reacting bonds, with all the others held. Each is for r²SCAN+rVV10's own states, and needn't suit a method whose value is between others.", "warnings": "The optimiser's points go through the program's interface for dynamics, which can warn of a trajectory's energy whenever the search jumps to an unrelated structure. A real change of electronic state at a given structure shows against its single point, and is then listed as a doubt."}, "known_errors": ["This sort of step missed our check against measurements. Against 3 measured activation energies of hydrides' and HCl's sticking on Si(001) and Ge(001), with zero-point terms added and the lowest of our mechanisms for each, r²SCAN+rVV10 was off by 0.33 eV on average (98% of their mean size), and too low in each. On the same structures the error was 0.26 eV (77%) in HSE06-D3(BJ), 0.21 eV (62%) in rev-vdW-DF2, 0.19 eV (57%) in RPBE. An apparent activation energy of sticking is only a rough measure of the saddle's energy from the gas.", "In 94 random steps of this kind, a second search with two to four times the tries found a path more than 0.1 eV lower, or one with no barrier, in 6, where barriers averaged 1.0 eV. Six slower ones hadn't ended, and neither search can find a mechanism that wasn't among its routes.", "On our structures, mostly of non-metals, VASP's single points repeated 133 of r²SCAN+rVV10's barriers to 0.008 eV on average (1% of their mean size), and 159 reaction energies to 0.012 eV (1%). A finer k-mesh moved such values by under 0.01 eV on average (under 1%), and by 0.17 eV at most.", "Energies are electronic ones, extrapolated to no smearing, with no zero-point, thermal or entropy terms and no spin–orbit coupling. They hold for this slab and coverage, and the slab's size wasn't varied for this case."], "reacting_bonds": {"site_and_mechanism": "GeH₃ goes to a surface Ge atom and H to the other", "bonds_to_form": ["Ge145–Ge15", "H146–Ge11"], "bonds_to_break": ["Ge145–H146"]}, "outcome": "One saddle was found on the path.", "values": [{"quantity": "barrier", "definition": "The energy of the saddle less that of the path's start.", "eV": {"r²SCAN+rVV10": 0.63, "HSE06-D3(BJ)": 0.73, "rev-vdW-DF2": 0.6, "RPBE": 0.49}, "agreement": "The slab's 3 methods with dispersion span 0.13 eV, or 21% of r²SCAN+rVV10's value.", "zero_point_term_to_add_eV": {"r²SCAN+rVV10": -0.06}}, {"quantity": "saddle's energy from the gas", "definition": "The energy of the saddle less that of the reactants apart. It's negative where the saddle lies below the gas's level.", "eV": {"r²SCAN+rVV10": 0.23, "HSE06-D3(BJ)": 0.24, "rev-vdW-DF2": 0.29, "RPBE": 0.67}, "agreement": "The slab's 3 methods with dispersion agree on the sign, and span 0.06 eV, or 26% of r²SCAN+rVV10's value. RPBE, without dispersion, has the same sign as r²SCAN+rVV10.", "zero_point_term_to_add_eV": {"r²SCAN+rVV10": -0.04}}, {"quantity": "reverse barrier", "definition": "The energy of the saddle less that of the path's end.", "eV": {"r²SCAN+rVV10": 1.69, "HSE06-D3(BJ)": 1.73, "rev-vdW-DF2": 1.41, "RPBE": 1.44}, "agreement": "The slab's 3 methods with dispersion span 0.32 eV, or 19% of r²SCAN+rVV10's value.", "zero_point_term_to_add_eV": {"r²SCAN+rVV10": -0.07}}, {"quantity": "largest rise", "definition": "Each method's own largest rise from one state to a later one, between the reactants and the products, among the states that it calculated. In r²SCAN+rVV10 it's from the path's start to the saddle.", "eV": {"r²SCAN+rVV10": 0.63, "HSE06-D3(BJ)": 0.73, "rev-vdW-DF2": 0.6, "RPBE": 0.67}, "agreement": "The slab's 3 methods with dispersion span 0.13 eV, or 21% of r²SCAN+rVV10's value.", "zero_point_term_to_add_eV": {"r²SCAN+rVV10": -0.06}}, {"quantity": "adsorption energy", "definition": "The energy of the path's start less that of the reactants apart. It's negative where the gas binds, before it reacts. Only places near the reacting sites were searched.", "eV": {"r²SCAN+rVV10": -0.4, "HSE06-D3(BJ)": -0.5, "rev-vdW-DF2": -0.31, "RPBE": 0.18}, "agreement": "The slab's 3 methods with dispersion agree on the sign, and span 0.19 eV, or 48% of r²SCAN+rVV10's value. RPBE, without dispersion, has the opposite sign to r²SCAN+rVV10.", "zero_point_term_to_add_eV": {"r²SCAN+rVV10": 0.02}}, {"quantity": "reaction energy", "definition": "The energy of the path's end less that of the reactants apart. It's negative where the step releases energy. The product is the minimum in which this path ends, and may not be the lowest.", "eV": {"r²SCAN+rVV10": -1.46, "HSE06-D3(BJ)": -1.49, "rev-vdW-DF2": -1.12, "RPBE": -0.77}, "agreement": "The slab's 3 methods with dispersion agree on the sign, and span 0.37 eV, or 25% of r²SCAN+rVV10's value. RPBE, without dispersion, has the same sign as r²SCAN+rVV10.", "zero_point_term_to_add_eV": {"r²SCAN+rVV10": 0.03}}], "rate_constants": {"about": "log₁₀ of rates in s⁻¹ over one saddle at one site, by harmonic transition-state theory. Each takes its method's energies, and r²SCAN+rVV10's quantum vibrations of the atoms that the zero-point terms cover, with those under 50 cm⁻¹ raised to that. The spread is that of the methods with dispersion. It isn't the whole error, since tunnelling, other paths, anharmonic motion and the other atoms' entropy are left out. None is given where a barrier is too low for the theory, or from a molecule that the method binds by under 3kT. They haven't been checked against measurements, and aren't rates of growth or etching.", "tables": [{"of": "From the gas over the saddle. It's for a free site and an ideal gas at 1 Torr, and holds while adsorbed molecules mostly desorb again. None is given where they would mostly fill the site.", "rates": [{"celsius": 300, "log10_per_second": {"r²SCAN+rVV10": 0.6, "HSE06-D3(BJ)": 0.5, "rev-vdW-DF2": 0.0, "RPBE": -3.3}, "spread_in_decades": 0.6}, {"celsius": 400, "log10_per_second": {"r²SCAN+rVV10": 0.9, "HSE06-D3(BJ)": 0.9, "rev-vdW-DF2": 0.5, "RPBE": -2.4}, "spread_in_decades": 0.4}, {"celsius": 500, "log10_per_second": {"r²SCAN+rVV10": 1.2, "HSE06-D3(BJ)": 1.2, "rev-vdW-DF2": 0.8, "RPBE": -1.7}, "spread_in_decades": 0.4}]}, {"of": "From the path's start over the saddle. The molecule can desorb instead, so this doesn't rank gases by how readily they react.", "rates": [{"celsius": 300, "log10_per_second": {"r²SCAN+rVV10": 7.0, "HSE06-D3(BJ)": 6.1, "rev-vdW-DF2": 7.3, "RPBE": null}, "spread_in_decades": 1.2}, {"celsius": 400, "log10_per_second": {"r²SCAN+rVV10": 7.8, "HSE06-D3(BJ)": 7.0, "rev-vdW-DF2": 8.0, "RPBE": null}, "spread_in_decades": 1.0}, {"celsius": 500, "log10_per_second": {"r²SCAN+rVV10": 8.3, "HSE06-D3(BJ)": 7.7, "rev-vdW-DF2": 8.5, "RPBE": null}, "spread_in_decades": 0.8}]}, {"of": "Backwards from the path's end over the saddle.", "rates": [{"celsius": 300, "log10_per_second": {"r²SCAN+rVV10": -1.6, "HSE06-D3(BJ)": -2.0, "rev-vdW-DF2": 0.8, "RPBE": 0.6}, "spread_in_decades": 2.8}, {"celsius": 400, "log10_per_second": {"r²SCAN+rVV10": 0.5, "HSE06-D3(BJ)": 0.2, "rev-vdW-DF2": 2.6, "RPBE": 2.4}, "spread_in_decades": 2.4}, {"celsius": 500, "log10_per_second": {"r²SCAN+rVV10": 2.1, "HSE06-D3(BJ)": 1.8, "rev-vdW-DF2": 3.9, "RPBE": 3.7}, "spread_in_decades": 2.1}]}]}, "states": {"about": "All of these are r²SCAN+rVV10's, unless a key names another method. An atom's number is its place in the cell, and a bonded neighbour is any atom within about 1.3 times the sum of the covalent radii, which at a saddle can be a mere contact. Energies count from the surface before the step, with any arriving gas far away. An imaginary wavenumber is from DFT's curvature along a direction that the optimiser's model gave, so its size is a lower limit. Stiff vibrations are the harmonic ones above 1300 cm⁻¹, of the atoms around the reacting bonds alone. Bader's charges are left out where their basins were doubtful, and on a slab with covalent bonds between like atoms, where their signs can mislead. Löwdin's are on another scale, and are too positive by the electrons that their orbitals miss, as their mean shows. A slab's gap and edges are those of the whole thin slab at its k-points, surface states and underside included, so they aren't the material's own. Those points omit Γ, so they can overstate even the slab's gap, and serve only to compare states. Where a molecule has no bound empty level, its LUMO is a state of its box. The dipole is the whole cell's, and is positive where its positive end is on top.", "in_order": [{"state": "the surface before the step", "is": "a minimum", "bonded_neighbours_Å": {"Ge11": "Ge27 2.44, Ge23 2.44, Ge12 2.53", "Ge15": "Ge27 2.53, Ge31 2.53, Ge16 2.53"}, "loewdin_charges_e": {"Ge11": 0.2, "Ge15": -0.09, "mean of all atoms": 0.03}, "gap_eV": {"r²SCAN+rVV10": 0.72, "HSE06-D3(BJ)": 1.07}, "band_edges_from_the_vacuum_eV": {"r²SCAN+rVV10": {"highest_filled": -5.14, "lowest_empty": -4.41}, "HSE06-D3(BJ)": {"highest_filled": -5.23, "lowest_empty": -4.15}}, "dipole_e_Å": -0.1}, {"state": "the arriving gas", "is": "a molecule of GeH₄", "lengths_Å": {"Ge145–H146": 1.52}, "stiff_vibrations_per_cm": [2165, 2175, 2176, 2176], "bonded_neighbours_Å": {"Ge145": "H146 1.52, H149 1.52, H148 1.52, H147 1.52", "H146": "Ge145 1.52"}, "loewdin_charges_e": {"Ge145": 0.39, "H146": -0.04, "mean of all atoms": 0.04}, "homo_lumo_gap_eV": {"r²SCAN+rVV10": 8.5, "HSE06-D3(BJ)": 8.66}}, {"state": "the path's start", "is": "a minimum", "energy_eV": -0.4, "lengths_Å": {"Ge145–Ge15": 4.7, "H146–Ge11": 1.96, "Ge145–H146": 1.59}, "stiff_vibrations_per_cm": [1767, 2159, 2190, 2201], "bonded_neighbours_Å": {"Ge11": "H146 1.96, Ge23 2.46, Ge27 2.46, Ge12 2.57", "Ge15": "Ge16 2.52, Ge27 2.52, Ge31 2.53", "Ge145": "H147 1.51, H148 1.52, H149 1.52, H146 1.59", "H146": "Ge145 1.59, Ge11 1.96"}, "loewdin_charges_e": {"Ge11": 0.17, "Ge15": -0.12, "Ge145": 0.47, "H146": -0.05, "mean of all atoms": 0.03}, "gap_eV": {"r²SCAN+rVV10": 0.74, "HSE06-D3(BJ)": 1.09}, "dipole_e_Å": 0.15}, {"state": "the saddle", "is": "a saddle", "energy_eV": 0.23, "lengths_Å": {"Ge145–Ge15": 2.93, "H146–Ge11": 1.76, "Ge145–H146": 1.81}, "angles_deg": {"H146–Ge145–Ge15": 73, "Ge145–H146–Ge11": 169}, "imaginary_wavenumber_per_cm": 328, "stiff_vibrations_per_cm": [2068, 2092, 2129], "bonded_neighbours_Å": {"Ge11": "H146 1.76, Ge27 2.43, Ge23 2.50, Ge12 2.59", "Ge15": "Ge27 2.44, Ge16 2.51, Ge31 2.53, Ge145 2.93", "Ge145": "H147 1.53, H149 1.53, H148 1.54, H146 1.81, Ge15 2.93", "H146": "Ge11 1.76, Ge145 1.81"}, "loewdin_charges_e": {"Ge11": 0.12, "Ge15": -0.06, "Ge145": 0.36, "H146": -0.06, "mean of all atoms": 0.03}, "gap_eV": {"r²SCAN+rVV10": 0.75, "HSE06-D3(BJ)": 1.1}, "dipole_e_Å": -0.04}, {"state": "the path's end", "is": "a minimum", "energy_eV": -1.46, "lengths_Å": {"Ge145–Ge15": 2.42, "H146–Ge11": 1.55, "Ge145–H146": 4.15}, "stiff_vibrations_per_cm": [2021, 2122, 2139, 2146], "bonded_neighbours_Å": {"Ge11": "H146 1.55, Ge27 2.45, Ge23 2.46, Ge12 2.58", "Ge15": "Ge145 2.42, Ge31 2.45, Ge27 2.46, Ge16 2.50", "Ge145": "H148 1.52, H149 1.53, H147 1.53, Ge15 2.42", "H146": "Ge11 1.55"}, "loewdin_charges_e": {"Ge11": 0.06, "Ge15": 0.01, "Ge145": 0.29, "H146": -0.03, "mean of all atoms": 0.03}, "gap_eV": {"r²SCAN+rVV10": 0.73, "HSE06-D3(BJ)": 1.07}, "dipole_e_Å": -0.05}]}, "structures": {"about": "Positions in Å of the reacting groups and the atoms that hold them, with the vacuum along +z. The slab is periodic in its plane, so two bonded atoms may be printed a cell apart. The minima and saddles are r²SCAN+rVV10's.", "the path's start": "Ge11 8.96 8.00 15.01; Ge12 11.41 8.00 15.77; Ge15 8.62 11.99 15.73; Ge16 11.01 12.00 14.90; Ge23 8.11 5.87 14.10; Ge27 8.11 10.13 14.10; Ge31 8.09 13.87 14.13; Ge145 6.80 7.98 17.37; H146 8.30 7.98 16.85; H147 6.17 9.26 16.85; H148 6.16 6.72 16.81; H149 6.91 7.95 18.89", "the saddle": "Ge11 8.88 8.13 15.18; Ge12 11.40 8.03 15.78; Ge15 8.65 11.79 15.46; Ge16 11.09 11.95 14.88; Ge23 8.09 5.95 14.23; Ge27 8.13 10.02 13.86; Ge31 8.05 13.88 14.18; Ge145 7.67 10.26 17.76; H146 8.34 9.06 16.58; H147 6.24 10.50 17.29; H148 7.67 9.05 18.72; H149 8.21 11.41 18.61", "the path's end": "Ge11 8.80 7.97 15.37; Ge12 11.35 7.99 15.79; Ge15 8.72 11.98 15.28; Ge16 11.19 11.98 14.88; Ge23 8.12 5.95 14.14; Ge27 8.09 9.93 14.08; Ge31 8.06 14.00 14.05; Ge145 8.11 12.06 17.62; H146 8.08 8.01 16.74; H147 6.59 12.02 17.71; H148 8.70 10.88 18.37; H149 8.62 13.36 18.24"}, "run_times": ["relaxations with the learned potential PET-MAD and D3(BJ) (144 atoms): 27 s on 8 vCPUs (AMD EPYC).", "r²SCAN+rVV10 relaxation in our DFT code, with the learned potential PET-MAD choosing the steps, 7 runs (144 to 151 atoms): 69 to 717 s each on 16 vCPUs (AMD EPYC, Intel Xeon).", "r²SCAN+rVV10 single point in our DFT code, with a search for lower electronic states, 8 runs (144 to 149 atoms): 153 to 1,415 s each on 16 vCPUs (AMD EPYC, AMD EPYC 9755, Intel Xeon).", "search for the step's paths with the learned potential PET-MAD and D3(BJ) (149 atoms): 6,116 s on 16 vCPUs (AMD EPYC).", "r²SCAN+rVV10 relaxation of a molecule in our DFT code, with the learned potential PET-MAD choosing the steps (5 atoms): 18 s on 8 vCPUs (AMD EPYC).", "r²SCAN+rVV10 single point of a molecule in our DFT code, with a search for lower electronic states (5 atoms): 19 s on 8 vCPUs (AMD EPYC).", "r²SCAN+rVV10 search for saddles and their ends in our DFT code, with the learned potential PET-MAD choosing the steps (149 atoms): 2,651 s on 16 vCPUs (AMD EPYC).", "rev-vdW-DF2 single point of a molecule in our DFT code, with a search for lower electronic states (5 atoms): 11 s on 8 vCPUs (AMD EPYC).", "RPBE single point of a molecule in our DFT code, with a search for lower electronic states (5 atoms): 6 s on 8 vCPUs (AMD EPYC).", "HSE06-D3(BJ) single point of a molecule in our DFT code, with a search for lower electronic states (5 atoms): 16 s on 8 vCPUs (AMD EPYC).", "rev-vdW-DF2 single point in our DFT code, with a search for lower electronic states (144 atoms): 121 s on 16 vCPUs (AMD EPYC).", "RPBE single point in our DFT code, with a search for lower electronic states (144 atoms): 123 s on 16 vCPUs (AMD EPYC).", "HSE06-D3(BJ) single point in our DFT code, with a search for lower electronic states (144 atoms): 33 s on one H200.", "rev-vdW-DF2 single points on 3 structures in our DFT code, with a search for lower electronic states (149 atoms): 855 s on 16 vCPUs (AMD EPYC).", "RPBE single points on 3 structures in our DFT code, with a search for lower electronic states (149 atoms): 548 s on 16 vCPUs (AMD EPYC).", "HSE06-D3(BJ) single points on 3 structures in our DFT code, with a search for lower electronic states (149 atoms): 99 s on one H200.", "r²SCAN+rVV10 force constants by finite differences in our DFT code, 4 runs (144 to 149 atoms): 932 to 2,850 s each on 16 vCPUs (AMD EPYC).", "r²SCAN+rVV10 force constants by finite differences in our DFT code (5 atoms): 53 s on 8 vCPUs (AMD EPYC)."]}